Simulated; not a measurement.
{"formula": "NiCr2Se4", "space_group": "C2/m", "property": "relaxed structure and formation energy", "method": {"name": "r²SCAN", "program": "dft", "known_error": "On compounds other than oxides and halides in our tests, it missed measured formation enthalpies by 0.06 eV per atom and volumes by 1.6% on average. Its competing phases and elements may have used any of our builds. Put on one zero, their energies agreed within 0.13 meV per atom in nine of ten, but about one magnetic run in fifty ended in another state."}, "notes": ["A learned potential took the relaxation's first steps, and DFT finished it. No distortion of lower symmetry was looked for, except any that an order of spins or orbitals brings, so the crystal may be unstable against one.", "The hull is built from a list of measured and predicted phases of these elements, in the same method. Most of those were relaxed by a learned potential and then loosely by DFT, which in a few left the potential's cell as it was.", "In our tests the cohesive energies of 22 transition metals missed by 0.4 eV per atom on average, and a compound carries its elements' errors in proportion.", "A label such as Se1 counts that element's sites, in the structure's order.", "Our list of phases has no other structure of this formula, so none was compared.", "The relaxed crystal is itself among the listed phases, one from the Materials Project.", "Its gap is called direct or indirect in the zone of the magnetic cell, which is twice as large as the crystal's primitive cell and folds its bands.", "r²SCAN's large moments can open a gap in a chalcogenide or pnictide of Fe, Co or Ni that is really a metal, as FeSe is, though a real gap may also be over twice as wide.", "r²SCAN can choose the wrong magnetic order, or give one to a crystal that really has none."], "values": {"formation_energy_eV_per_atom": -0.692, "energy_above_hull_meV_per_atom": 4, "cohesive_energy_eV_per_atom": 3.8, "band_gap_eV": 0.25, "gap_is_direct": false, "least_direct_gap_eV": 0.37, "density_g_per_cm3": 6.04, "volume_Å3_per_atom": 18.79, "magnetic_order": "antiferromagnetic", "kind_of_order_is_decided_in_this_method": true, "net_moment_μB_per_formula_unit": 0.0, "dimensions_of_bonding": 3, "is_polar": false, "nearest_neighbours_Å": {"Cr–Se": 2.49, "Ni–Se": 2.5}, "neighbours": {"Ni": "6 Se (2 at 2.50 and 4 at 2.57 Å) [NiSe₆ octahedron]", "Cr": "6 Se at 2.49 to 2.60 Å [CrSe₆ octahedron, angles 84 to 94°]", "Se1": "3 Cr (2 at 2.49 and 1 at 2.50 Å) and 1 Ni at 2.50 Å", "Se2": "3 Cr (1 at 2.56 and 2 at 2.60 Å) and 2 Ni at 2.57 Å"}, "shortest_distances_of_other_pairs_Å": {"Ni–Cr": 3.02, "Cr–Cr": 3.41, "Ni–Ni": 3.64}, "lowest_mixture_of_other_formulas": [{"formula": "Cr2Se3", "space_group": "R-3", "share_of_atoms": 0.714, "formation_energy_eV_per_atom": -0.834, "structure_is_from": "the Materials Project"}, {"formula": "NiSe", "space_group": "P6_3/mmc", "share_of_atoms": 0.286, "formation_energy_eV_per_atom": -0.348, "structure_is_from": "the Materials Project"}], "energy_above_that_mixture_meV_per_atom": 4}, "structure": {"cell": {"a": 13.06, "b": 3.639, "c": 6.237, "beta": 117.44}, "sites": [["Ni", "2a", 0, 0, 0], ["Cr", "4i", 0.2597, 0, 0.2793], ["Se", "4i", 0.1196, 0, 0.4489], ["Se", "4i", 0.3672, 0, 0.0248]], "relaxed_in": "r²SCAN", "before_relaxation": {"source": "a calculated one from the Materials Project", "space_group": "C2/m", "cell": {"a": 12.67, "b": 3.607, "c": 6.294, "beta": 117.46}, "sites": [["Ni", "2a", 0, 0, 0], ["Cr", "4i", 0.26, 0, 0.281], ["Se", "4i", 0.1164, 0, 0.4483], ["Se", "4i", 0.3679, 0, 0.0252]]}}, "notes_on_the_results": {"notes": ["Through its 6 Se, Ni shares faces with 2 Cr, edges with 2 Ni, and corners with 12 Cr. Through its 6 Se, Cr shares a face with 1 Ni, edges with 6 Cr, and corners with 6 Ni.", "The formation energy is relative to ferromagnetic fcc Ni, antiferromagnetic bcc Cr and trigonal Se."]}, "run_times": {"relaxation_and_ground_state": ["The learned potential PET-OMat, first guess at the structure, which DFT may not use (7 atoms): 9 s on 4 vCPUs (AMD EPYC).", "r²SCAN single point, 11 runs: from 8 s (7 atoms, 324 k-points, light settings) to 52 s (14 atoms, 216 k-points, spin-polarised, light settings) on 4 vCPUs, summing to 4.4 min.", "r²SCAN single point, 9 runs (spin-polarised): from 10 s (7 atoms, 400 k-points, light settings) to 21 s (7 atoms, 784 k-points) on 16 vCPUs, summing to 2.2 min.", "r²SCAN single point, 5 runs (14 atoms, spin-polarised): from 3 s (216 k-points, light settings) to 4 s (384 k-points) on one H100 GPU, summing to 18 s.", "r²SCAN relaxation, 3 runs (spin-polarised): from 11 s (14 atoms, 100 k-points, 6 steps) to 26 s (7 atoms, 288 k-points, 6 steps) on 16 vCPUs, summing to 52 s.", "r²SCAN relaxation (7 atoms, 288 k-points, spin-polarised, 5 steps): 4 s on one H100 GPU.", "r²SCAN single point with band energies (14 atoms, 384 k-points, bands at 157 k-points, spin-polarised): 4 s on one H100 GPU.", "r²SCAN single point with band energies (14 atoms, 384 k-points, bands at 25 k-points, spin-polarised): 37 s on 16 vCPUs (Intel Xeon).", "Together these used 77 vCPU-minutes and 26 s of an H100."]}}